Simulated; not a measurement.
{"material": "MgGa₂ on F-terminated diamond(111)", "family": "contacts to diamond", "design": {"semiconductor": "diamond", "face": "(111)", "contact": "MgGa2", "termination": "F"}, "name": "MgGa₂ on F-terminated diamond(111)", "semiconductor": "diamond", "semiconductor_face": "(111)", "contact": "MgGa2", "contact_structure": "relaxed from COD 1523559", "contact_space_group": "P6_3/mmc", "spin": "none, so any magnetic order is left out", "terminating_element": "F", "segregated_element": null, "method": "Periodic cells of alternating semiconductor and contact, each with two interfaces and its own orientation of the contact, which takes the strain. The learned potential PET-MAD chose each cell's endings and arrangement. Our DFT code then relaxed all but the semiconductor's middle in r²SCAN (PAW, 480 eV). A barrier joins r²SCAN's Fermi level to the bulk's HSE06 band edges through the electrostatic potential in that middle, with spin–orbit coupling in the valence edge. It and the interface energy are means of the cell's two interfaces. The interface energy is against the bulk semiconductor and the strained contact, whose strain energy is the learned potential's, at the chemical potentials given, which are in the middle of any range that is left free, and against the pure element for any added atoms. That with no reservoir has each cell at the potentials that favour it least, of those that the two crystals allow. A relaxation has settled once its forces are under 0.12 eV/Å and the next step promises under 0.03 eV, or once they are under 0.35 eV/Å and two steps have gained under 0.03 eV.", "check_against_measurements": {"summary": "This method failed its comparison with measurements on such contacts. Against published hole barriers of 38 contacts on bare or terminated diamond, it was 0.62 eV off (root mean square), and 0.31 eV too high on average. The difference between two contacts or terminations was 0.66 eV off, which ties with the 0.67 eV of predicting none. Compounds and interface energies are unchecked. That comparison came before terminated faces were made to keep their order, and a rerun of most of those cases was no better. The calculated gap is 5.30 eV, against a measured 5.47 (as quoted by Baumann and Nemanich, Journal of Applied Physics 83, 2072, 1998). So these values are this method's, and aren't known to be a real contact's.", "properties": {}}, "notes": ["with one cell, the barrier is that of the arrangement found, and another search could give a different one", "the interface energy includes the added atoms' binding, against their own gas or crystal, so it can be negative", "every interface is clean and at 0 K; the search lets the outer 3 to 4 Å of each crystal mix, which for a reactive metal can take up most or all of the contact, as that may be only 11 Å thick", "the search is short and can miss the lowest arrangement, and the barriers have no image lowering or band bending", "the k-mesh is shifted to leave out the zone's centre, so states at a band's very edge aren't sampled; a negative barrier means that the Fermi level lies in the band, and its size is rough", "VASP supplied the band edges' small steps from the k-mesh to the true extrema, and the spin–orbit shift", "each face has one terminating atom for each of its outer atoms, and the search favoured arrangements that keep that layer on it under the contact"], "caution": "Some of these results are doubtful; see the notes after them.", "electron_barrier_eV": 0.2, "hole_barrier_eV": 5.1, "hse06_band_gap_eV": 5.3, "interface_energy_J_per_m2": -4.75, "interface_energy_with_no_reservoir_J_per_m2": -4.67, "values_are": "means over the cells", "cells_without_a_result": 0, "barrier_standard_error_eV": 0.23, "barrier_standard_error_is": "from the 0.23 eV by which such a contact's cells usually scatter", "chemical_potentials_against_the_elements_eV": {"C": 0.0, "Mg": -0.22, "Ga": -0.11}, "cells": [{"contact_face": "(0001)", "contact_strains_percent": [1.9, 1.9], "area_angstrom2": 32.9, "formula": "C108F12Ga17Mg10", "electron_barrier_eV": 0.2, "hole_barrier_eV": 5.1, "interface_energy_J_per_m2": -4.75, "k_mesh": [6, 4, 1], "largest_force_eV_per_angstrom": 0.262, "relaxation_settled": false, "thickest_mixed_layer_angstrom": 0.0, "contact_atoms": 27, "contact_atoms_over_3.6_angstrom_from_the_semiconductors": 27, "structure_from_the_learned_potential": {"lattice_angstrom": [[0.0, 4.361, 0.0], [-7.553, 0.0, 0.0], [0.896, 0.758, 37.499]], "species": ["Ga", "Ga", "Ga", "Ga", "Mg", "Mg", "F", "F", "F", "F", "F", "F", "C", "C", "C", "C", "C", "C", "C", "C", "C", "C", "C", "C", "C", "C", "C", "C", "C", "C", "C", "C", "C", "C", "C", "C", "C", "C", "C", "C", "C", "C", "C", "C", "C", "C", "C", "C", "C", "C", "C", "C", "C", "C", "C", "C", "C", "C", "C", "C", "C", "C", "C", "C", "C", "C", "C", "C", "C", "C", "C", "C", "C", "C", "C", "C", "C", "C", "C", "C", "C", "C", "C", "C", "C", "C", "C", "C", "C", "C", "C", "C", "C", "C", "C", "C", "C", "C", "C", "C", "C", "C", "C", "C", "C", "C", "C", "C", "C", "C", "C", "C", "C", "C", "C", "C", "C", "C", "C", "C", "F", "F", "F", "F", "F", "F", "Mg", "Mg", "Ga", "Ga", "Ga", "Ga", "Mg", "Mg", "Ga", "Ga", "Ga", "Ga", "Ga", "Mg", "Mg", "Ga", "Ga", "Ga", "Ga", "Mg", "Mg"], "cartesian_positions_angstrom": [[0.013, 1.283, -13.623], [-3.781, 3.876, -13.642], [-6.284, 3.469, -12.939], [-2.516, 1.687, -12.982], [-5.03, 1.351, -11.531], [-1.275, 3.772, -11.544], [-5.012, 2.895, -9.878], [-6.297, 0.734, -9.886], [-3.772, 0.698, -9.886], [-0.013, 2.908, -9.889], [-2.528, 2.921, -9.885], [-1.248, 0.725, -9.888], [-5.032, 2.904, -8.454], [-3.788, 0.726, -8.452], [-2.518, 2.916, -8.453], [-0.006, 2.902, -8.457], [-6.289, 0.722, -8.451], [-1.257, 0.718, -8.448], [-2.519, 1.453, -7.987], [-6.293, 3.631, -7.992], [-3.78, 3.636, -7.981], [0.0, 1.452, -7.982], [-5.04, 1.452, -7.979], [-1.258, 3.63, -7.978], [-2.518, 1.451, -6.418], [-3.778, 3.63, -6.428], [-0.0, 1.452, -6.426], [-6.292, 3.634, -6.432], [-1.254, 3.63, -6.424], [-5.036, 1.454, -6.423], [-2.515, -0.006, -5.915], [-1.255, 2.181, -5.914], [-6.294, 2.178, -5.912], [-3.778, 2.179, -5.909], [-7.555, 4.361, -5.913], [-5.034, -0.002, -5.914], [-1.264, 2.179, -4.372], [-2.514, -0.002, -4.373], [-6.297, 2.181, -4.374], [-3.776, 2.179, -4.367], [-7.553, 4.356, -4.372], [-5.034, 4.361, -4.374], [-3.775, 0.723, -3.859], [-5.03, 2.91, -3.86], [-1.257, 0.73, -3.864], [-2.516, 2.909, -3.862], [-6.293, 0.726, -3.862], [-7.554, 2.903, -3.861], [-3.777, 0.727, -2.313], [-5.036, 2.907, -2.313], [-1.259, 0.727, -2.313], [-2.518, 2.907, -2.313], [-6.294, 0.727, -2.313], [-7.553, 2.907, -2.313], [-2.518, 1.454, -1.799], [-3.777, 3.634, -1.799], [0.0, 1.454, -1.799], [-1.259, 3.634, -1.799], [-5.036, 1.454, -1.799], [-6.294, 3.634, -1.799], [-2.518, 1.454, -0.257], [-3.777, 3.634, -0.257], [0.0, 1.454, -0.257], [-1.259, 3.634, -0.257], [-5.036, 1.454, -0.257], [-6.294, 3.634, -0.257], [-1.259, 2.18, 0.257], [-2.518, 4.361, 0.257], [-6.294, 2.18, 0.257], [0.0, 4.361, 0.257], [-3.777, 2.18, 0.257], [-5.036, 4.361, 0.257], [-1.259, 2.18, 1.799], [-2.518, 4.361, 1.799], [-6.294, 2.18, 1.799], [0.0, 4.361, 1.799], [-3.777, 2.18, 1.799], [-5.036, 4.361, 1.799], [0.0, 2.907, 2.313], [-1.259, 0.727, 2.313], [-5.036, 2.907, 2.313], [-6.294, 0.727, 2.313], [-2.518, 2.907, 2.313], [-3.777, 0.727, 2.313], [0.004, 2.9, 3.857], [-1.258, 0.724, 3.859], [-5.036, 2.905, 3.859], [-6.296, 0.731, 3.861], [-2.526, 2.905, 3.86], [-3.783, 0.73, 3.854], [-7.552, 1.449, 4.37], [-5.04, 1.455, 4.368], [-2.519, 1.452, 4.366], [-6.293, 3.636, 4.366], [-3.783, 3.636, 4.371], [-1.258, 3.627, 4.366], [-7.558, 1.452, 5.908], [-5.04, 1.455, 5.909], [-6.297, 3.639, 5.911], [-3.772, 3.629, 5.911], [-2.518, 1.447, 5.906], [-1.261, 3.629, 5.907], [-3.774, 2.174, 6.413], [-1.262, 2.178, 6.416], [-5.033, 4.355, 6.415], [-2.516, 4.356, 6.418], [-7.559, 4.359, 6.419], [-6.299, 2.181, 6.415], [-3.78, 2.176, 7.961], [-1.261, 2.173, 7.96], [-2.516, 4.359, 7.972], [-7.557, 4.358, 7.977], [-5.039, -0.005, 7.98], [-6.298, 2.175, 7.965], [-3.777, 0.73, 8.446], [-7.555, 2.901, 8.443], [-6.3, 0.727, 8.44], [-2.521, 2.898, 8.444], [-1.26, 0.726, 8.443], [-5.035, 2.894, 8.448], [-3.755, 0.719, 9.866], [-6.306, 0.744, 9.862], [-1.263, 0.719, 9.867], [-7.546, 2.908, 9.874], [-5.044, 2.883, 9.869], [-2.509, 2.899, 9.872], [-3.694, 2.176, 11.574], [-7.589, 4.476, 11.504], [-5.199, 4.256, 12.934], [-0.956, 2.295, 13.097], [-6.038, 2.174, 14.219], [-2.51, 4.489, 13.226], [-7.898, 4.287, 15.26], [-2.878, 2.435, 15.179], [-4.58, 4.743, 15.431], [-6.692, 1.919, 16.874], [-2.859, 4.523, 17.261], [-1.546, 2.374, 17.709], [-5.567, 4.055, 17.622], [-7.92, 4.602, 19.109], [-4.196, 2.027, 18.974], [-1.623, 2.441, 20.421], [-5.398, 4.227, 20.397], [-6.651, 2.048, 21.134], [-2.888, 4.637, 21.098], [-7.896, 4.224, 22.512], [-4.115, 2.465, 22.495]]}, "structure_relaxed_in_r2scan": {"lattice_angstrom": [[0.0, 4.361, 0.0], [-7.553, 0.0, 0.0], [0.558, 0.73, 40.115]], "species": ["Ga", "Ga", "Ga", "Ga", "Mg", "Mg", "F", "F", "F", "F", "F", "F", "C", "C", "C", "C", "C", "C", "C", "C", "C", "C", "C", "C", "C", "C", "C", "C", "C", "C", "C", "C", "C", "C", "C", "C", "C", "C", "C", "C", "C", "C", "C", "C", "C", "C", "C", "C", "C", "C", "C", "C", "C", "C", "C", "C", "C", "C", "C", "C", "C", "C", "C", "C", "C", "C", "C", "C", "C", "C", "C", "C", "C", "C", "C", "C", "C", "C", "C", "C", "C", "C", "C", "C", "C", "C", "C", "C", "C", "C", "C", "C", "C", "C", "C", "C", "C", "C", "C", "C", "C", "C", "C", "C", "C", "C", "C", "C", "C", "C", "C", "C", "C", "C", "C", "C", "C", "C", "C", "C", "F", "F", "F", "F", "F", "F", "Mg", "Mg", "Ga", "Ga", "Ga", "Ga", "Mg", "Mg", "Ga", "Ga", "Ga", "Ga", "Ga", "Mg", "Mg", "Ga", "Ga", "Ga", "Ga", "Mg", "Mg"], "cartesian_positions_angstrom": [[-0.046, 1.456, -14.993], [-3.831, 3.638, -14.982], [-6.368, 3.638, -14.12], [-2.57, 1.458, -14.152], [-5.091, 1.46, -13.194], [-1.308, 3.635, -13.15], [-5.03, 2.904, -9.834], [-6.3, 0.732, -9.835], [-3.768, 0.739, -9.843], [0.0, 2.907, -9.841], [-2.522, 2.904, -9.846], [-1.257, 0.719, -9.835], [-5.032, 2.906, -8.472], [-3.776, 0.726, -8.479], [-2.518, 2.905, -8.481], [0.001, 2.908, -8.477], [-6.295, 0.728, -8.471], [-1.26, 0.725, -8.472], [-2.519, 1.453, -7.973], [-6.292, 3.634, -7.972], [-3.772, 3.635, -7.974], [-0.001, 1.456, -7.972], [-5.034, 1.452, -7.972], [-1.26, 3.631, -7.974], [-2.516, 1.454, -6.427], [-3.775, 3.635, -6.427], [-0.001, 1.452, -6.425], [-6.292, 3.63, -6.423], [-1.26, 3.632, -6.427], [-5.033, 1.452, -6.426], [-2.517, 0.001, -5.911], [-1.258, 2.18, -5.909], [-6.293, 2.176, -5.91], [-3.775, 2.181, -5.914], [-7.553, 4.358, -5.915], [-5.034, -0.001, -5.909], [-1.259, 2.179, -4.368], [-2.518, -0.003, -4.37], [-6.295, 2.181, -4.368], [-3.777, 2.18, -4.372], [-7.553, 4.358, -4.373], [-5.036, 4.36, -4.367], [-3.775, 0.727, -3.856], [-5.034, 2.906, -3.855], [-1.258, 0.724, -3.856], [-2.518, 2.905, -3.855], [-6.296, 0.726, -3.856], [-7.554, 2.907, -3.855], [-3.777, 0.727, -2.313], [-5.036, 2.907, -2.313], [-1.259, 0.727, -2.313], [-2.518, 2.907, -2.313], [-6.294, 0.727, -2.313], [-7.553, 2.907, -2.313], [-2.518, 1.454, -1.799], [-3.777, 3.634, -1.799], [0.0, 1.454, -1.799], [-1.259, 3.634, -1.799], [-5.036, 1.454, -1.799], [-6.294, 3.634, -1.799], [-2.518, 1.454, -0.257], [-3.777, 3.634, -0.257], [0.0, 1.454, -0.257], [-1.259, 3.634, -0.257], [-5.036, 1.454, -0.257], [-6.294, 3.634, -0.257], [-1.259, 2.18, 0.257], [-2.518, 4.361, 0.257], [-6.294, 2.18, 0.257], [0.0, 4.361, 0.257], [-3.777, 2.18, 0.257], [-5.036, 4.361, 0.257], [-1.259, 2.18, 1.799], [-2.518, 4.361, 1.799], [-6.294, 2.18, 1.799], [0.0, 4.361, 1.799], [-3.777, 2.18, 1.799], [-5.036, 4.361, 1.799], [0.0, 2.907, 2.313], [-1.259, 0.727, 2.313], [-5.036, 2.907, 2.313], [-6.294, 0.727, 2.313], [-2.518, 2.907, 2.313], [-3.777, 0.727, 2.313], [0.001, 2.908, 3.854], [-1.261, 0.726, 3.855], [-5.034, 2.908, 3.853], [-6.293, 0.727, 3.856], [-2.517, 2.906, 3.853], [-3.776, 0.726, 3.853], [-7.554, 1.454, 4.368], [-5.033, 1.456, 4.369], [-2.519, 1.454, 4.37], [-6.293, 3.633, 4.369], [-3.775, 3.633, 4.366], [-1.258, 3.633, 4.367], [-7.555, 1.452, 5.911], [-5.036, 1.451, 5.91], [-6.294, 3.633, 5.911], [-3.774, 3.635, 5.906], [-2.519, 1.453, 5.91], [-1.261, 3.632, 5.907], [-3.778, 2.182, 6.423], [-1.26, 2.18, 6.426], [-5.034, 4.358, 6.424], [-2.516, 4.36, 6.424], [-7.555, 4.359, 6.42], [-6.295, 2.179, 6.424], [-3.777, 2.185, 7.969], [-1.255, 2.179, 7.976], [-2.522, 4.362, 7.971], [-7.555, 4.368, 7.969], [-5.039, 0.006, 7.97], [-6.296, 2.182, 7.974], [-3.78, 0.732, 8.467], [-7.552, 2.916, 8.479], [-6.296, 0.729, 8.482], [-2.516, 2.908, 8.468], [-1.262, 0.725, 8.477], [-5.036, 2.913, 8.476], [-3.788, 0.734, 9.834], [-6.309, 0.711, 9.842], [-1.263, 0.704, 9.85], [-7.552, 2.915, 9.845], [-5.043, 2.896, 9.837], [-2.516, 2.891, 9.852], [-2.47, 2.209, 12.372], [-6.574, 4.42, 13.47], [-4.007, 4.376, 12.91], [-0.473, 2.243, 14.211], [-5.977, 2.221, 15.818], [-1.898, 4.425, 14.373], [-7.943, 4.391, 16.767], [-2.929, 2.224, 15.982], [-4.657, 4.396, 15.554], [-6.89, 2.215, 18.281], [-3.284, 4.394, 17.952], [-1.936, 2.21, 18.655], [-5.716, 4.398, 18.958], [-8.288, 4.383, 20.164], [-4.42, 2.209, 20.119], [-1.984, 2.195, 21.585], [-5.773, 4.373, 21.678], [-7.038, 2.191, 22.347], [-3.236, 4.374, 22.313], [-8.308, 4.368, 23.689], [-4.527, 2.19, 23.639]]}}], "notes_on_the_results": {"notes": ["the relaxation of cell 1 stopped before it had settled, so those values aren't a fully relaxed interface's", "at electron barriers under 0.36 eV the Fermi level is inside r²SCAN's own conduction band, whose electrons may hold the barrier up", "the search could add or remove atoms at the chemical potentials given, as if from a reservoir, and the interface energy includes what that gained; had the two crystals been their only source, with pure elements left over, the same cells would give −4.67 J/m², or less if those elements reacted in turn"]}, "run_times": ["structure search with the learned potential PET-MAD (147 atoms): 1,158 s on 16 vCPUs (AMD EPYC).", "r²SCAN relaxation in our DFT code (147 atoms): 484 s on 16 vCPUs (Intel Xeon).", "r²SCAN single point in our DFT code (147 atoms): 297 s on 16 vCPUs (AMD EPYC)."]}